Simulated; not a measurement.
{"formula": "Zr4RhN2", "space_group": "Cmcm", "property": "Bader charges", "method": {"name": "r²SCAN, with Bader's analysis of the density", "program": "our DFT code", "known_error": "In our tests on over 100 crystals, our DFT code's and VASP's mean charges of an element differed by 0.01 e in the median, and by about 0.3 e at most, in perchlorates, where our DFT code's match a calculation with all the electrons."}, "notes": ["Sites are numbered by element in the order of the structure's list, and are given only where an element's atoms differ by 0.05 e or more.", "A Bader charge is not an oxidation state: in a salt it's usually smaller, and in an alloy it also counts how the atoms share the space.", "Our own script averages the atoms' charges, and gives any maximum of the density on a bond between two like atoms of a non-metal or metalloid to those atoms.", "Electrons between the atoms, as in an electride, count as an atom's unless the density has a maximum there."], "values": {"mean_charges_e": {"Zr": 1.56, "Rh": -2.32, "N": -1.96}, "charges_of_unlike_sites_e": {"Zr1": 1.76, "Zr2": 1.21, "Zr3": 1.63}, "mean_basin_volumes_Å3": {"Zr": 14.1, "Rh": 26.1, "N": 13.1}}, "structure": {"cell": {"a": 3.302, "b": 11.126, "c": 11.832}, "sites": [["Zr", "4a", 0, 0, 0], ["Zr", "4c", 0, 0.4276, 0.25], ["Zr", "8f", 0, 0.2663, 0.6077], ["Rh", "4c", 0, 0.1104, 0.25], ["N", "8f", 0, 0.3671, 0.0593]], "relaxed_in": "r²SCAN", "starting_structure": "a calculated one from the Alexandria database"}, "ground_state": {"method": "r²SCAN", "program": "our DFT code", "energy_above_hull_meV_per_atom": 15, "magnetic_order": "none"}, "run_times": {"this_property": ["Our DFT code, r²SCAN single point with Bader charges (14 atoms, 450 k-points): 16 s on 16 vCPUs (AMD EPYC)."]}}